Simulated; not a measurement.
{"formula": "Cr2MoF8", "space_group": "C2/m", "property": "magnetic ground state among collinear orders", "method": {"name": "r²SCAN+U (U = 1 eV on Cr and 2.7 eV on Mo)", "program": "dft", "known_error": "On oxides and halides with a U in our tests, it told rightly whether a magnet has a net moment or is an antiferromagnet in 158 of 184, missed measured ordered moments by 0.3 μB on average, and gave an order to 10 of 11 that really have none. Its competing phases and elements may have used one too. Put on one zero, their energies agreed within 0.13 meV per atom in nine of ten, but about one magnetic run in fifty ended in another state."}, "notes": ["The moments are spins alone, and a site's is that within a sphere whose radius is about 0.4 of its atom's shortest bond. That holds only a third to three quarters of a 4d or 5d ion's spin.", "The polarisation is averaged over about 0.1 eV."], "caution": "Some of these results are doubtful; see the notes after them.", "structure": {"cell": {"a": 9.455, "b": 6.866, "c": 4.289, "beta": 91.69}, "sites": [["Cr", "4i", 0.3804, 0, 0.7473], ["Mo", "2a", 0, 0, 0], ["F", "4i", 0.1783, 0, 0.7389], ["F", "4i", 0.4091, 0, 0.2487], ["F", "8j", 0.1079, 0.2192, 0.2389]], "relaxed_in": "r²SCAN+U (U = 1 eV on Cr and 2.7 eV on Mo)", "starting_structure": "a calculated one from the Alexandria database"}, "values": {"magnetic_order": "ferrimagnetic", "kind_of_order_is_decided_in_this_method": true, "net_moment_μB_per_formula_unit": 4.0, "magnetisation_T": 0.34, "site_moments_μB": {"Cr": 2.76, "Mo": -1.73}, "spin_polarisation_at_fermi_level_percent": 100, "whole_band_gap_of_the_insulating_spin_eV": 4.41, "list_of_orders": [{"order": "the ground state's order (spins opposed in none of the Cr–Cr pairs at 3.09 Å, all of the Cr–Mo pairs at 3.76 Å, all at 3.77 Å and none of the Cr–Cr pairs at 4.29 Å)", "energy_meV_per_magnetic_atom": -14.3}, {"order": "spins opposed in none of the Cr–Cr pairs at 3.09 Å, all of the Cr–Mo pairs at 3.76 Å, none at 3.77 Å and none of the Cr–Cr pairs at 4.29 Å", "energy_meV_per_magnetic_atom": -8.2}, {"order": "spins opposed in none of the Cr–Cr pairs at 3.09 Å, none of the Cr–Mo pairs at 3.76 Å, all at 3.77 Å and none of the Cr–Cr pairs at 4.29 Å", "energy_meV_per_magnetic_atom": -5.8}, {"order": "parallel spins", "energy_meV_per_magnetic_atom": 0}, {"order": "spins opposed in all of the Cr–Cr pairs at 3.09 Å, half of the Cr–Mo pairs at 3.76 Å, all at 3.77 Å and all of the Cr–Cr pairs at 4.29 Å", "energy_meV_per_magnetic_atom": 85}]}, "ground_state": {"method": "r²SCAN+U", "program": "dft", "energy_above_hull_meV_per_atom": 96}, "notes_on_the_results": {"notes": ["By their coarse meshes of k-points, the list's energies can be several meV off.", "The lowest calculated mixture of competing phases rests on the fitted energy of Mo, with which that metal's compounds are usually off by 0.1 eV for each of its atoms, and seldom by over 0.3. Alloys and other metal-rich compounds of Mo are left out in r²SCAN+U, and one of them might lower the mixture.", "Spins are parallel out to 3.15 Å, and opposed in all of the Cr–Mo pairs at 3.76 Å and in all at 3.79 Å. The pairs that F bridges at over 140° are Cr–F–Mo at 3.76 Å (140°) and 3.79 Å (146°), all opposed; and Cr–F–Cr at 4.29 Å (166°), all parallel.", "This is the lowest state found from 15 collinear starts. The list's distances and energies, per Cr or Mo atom, are from rougher runs with fewer k-points, on the structure relaxed from parallel spins. With the two compared states relaxed and with the full k-points, this state lies 16.8 meV per Cr or Mo atom below parallel spins. The list leaves out further states, from −5.1 up.", "The electrons with a U may settle in several states, and this is the lowest that a search found in this cell.", "The ground state's Fermi level lies about 0.8 eV above a gap of about 1.2 eV, with 1 electron between them for every 11 atoms, and about 0.6 eV below a gap of about 0.7 eV, with 1 hole between them for every 11 atoms. It is a half-metal, with its gap in the minority spin.", "The crystal comes out as a metal with its U, which suits insulators: a U favours moments, and an order of charges or orbitals that would open a gap can be missed."]}}